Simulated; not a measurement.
{"formula": "PdAu2Ga3", "space_group": "Pmc2_1", "property": "Mössbauer parameters", "of": {"nucleus": "197Au"}, "method": {"name": "r²SCAN", "program": "dft", "known_error": "Those of linear gold(I) were 11 to 38% too small, and those of square-planar gold(III) up to 1.9 mm/s off, most of all where the measured one is near zero."}, "notes": ["Spin–orbit coupling is left out, which can move the gradients at and beside Au. In our tests it moved some heavy elements' by next to nothing, and Bi's in Bi₂Se₃ by over half.", "Where the asymmetry is near 1, the signs and Vzz's axis say little."], "values": {"sites": {"Au1": {"isomer_shift_mm_per_s": null, "quadrupole_splitting_mm_per_s": 0.94, "Vzz_1e21_V_per_m2": 7.74, "asymmetry": 0.98}, "Au2": {"isomer_shift_mm_per_s": null, "quadrupole_splitting_mm_per_s": -1.14, "Vzz_1e21_V_per_m2": -9.81, "asymmetry": 0.76, "Vzz_axis": "at 56° to its shortest bond (to Ga)"}}}, "structure": {"cell": {"a": 3.702, "b": 9.278, "c": 5.856}, "sites": [["Pd", "2a", 0, 0.1058, 0], ["Au", "2a", 0, 0.208, 0.4891], ["Au", "2b", 0.5, 0.4582, 0.507], ["Ga", "2a", 0, 0.3746, 0.8374], ["Ga", "2b", 0.5, 0.0521, 0.6961], ["Ga", "2b", 0.5, 0.2711, 0.1698]], "relaxed_in": "r²SCAN", "starting_structure": "a calculated one from the Alexandria database"}, "ground_state": {"method": "r²SCAN", "program": "dft", "energy_above_hull_meV_per_atom": 30, "magnetic_order": "none"}, "notes_on_the_results": {"notes": ["The parameters are for atoms at rest. Velocities are for the γ ray of 77.3 keV. The splitting has the sign of eQVzz, for the ground level's tabulated quadrupole moment Q of +547 mb (Stone, IAEA, INDC(NDS)-0833, 2021). A site's number counts its element's sites in the structure's order.", "At Au1 the isomer shift comes out as +2.01 mm/s.", "At Au1 the asymmetry is so near 1 that the quadrupole splitting and Vzz have no sign.", "At Au2 the isomer shift comes out as +2.11 mm/s.", "By Löwdin's projections in the DFT code, Au1's d orbitals hold 9.60 electrons, and dxy + dx²−y² − (dxz + dyz)/2 − dz² is +0.01, with z along the axis of Vzz; Au2's d orbitals hold 9.57 electrons, and dxy + dx²−y² − (dxz + dyz)/2 − dz² is +0.03, with z along the axis of Vzz. These counts move charge from anions to cations, so they compare only between sites with like neighbours, and to about 0.03 electron. A positive imbalance makes Vzz more positive, but uneven p orbitals, which aren't counted, often outweigh it.", "The isomer shift is against a source in Pt, from the density at the nucleus by a straight line that is fitted to the measured shifts of 12 sites. It misses those by nearly a fifth of their range, so the shift isn't given as a value."]}, "run_times": {"this_property": ["r²SCAN single point with electric field gradients (12 atoms, 972 k-points): 2.9 min on 4 vCPUs (Intel Xeon).", "r²SCAN single point with electric field gradients on a coarser k-mesh as a check (12 atoms, 432 k-points): 39 s on 4 vCPUs (Intel Xeon).", "r²SCAN single point (12 atoms, 432 k-points): 98 s on 4 vCPUs (AMD EPYC).", "Together these used 21 vCPU-minutes."]}}